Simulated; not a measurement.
{"formula": "Mg3P2", "space_group": "Ia-3", "property": "point defect", "of": {"defect": "O on P's site", "site": ["P", "24d", 0.2737, 0, 0.25]}, "method": {"name": "r²SCAN supercell at one k-point, searched from several starting structures in PBEsol, corrected for its size, and set against HSE06's band edges", "program": "VASP 6.6.1, with our DFT code for the band edges and the permittivity, and pydefect 0.10.1 for the correction"}, "notes": ["Charges from +1 to −1 were calculated, in a supercell of 80 atoms whose images lie 12.0 Å apart. There, at one mean-value k-point, away from Γ, VASP relaxed twelve defect structures with PBEsol, and then, with r²SCAN, the best at each charge that the defect held. A relaxation stops, often at its first step in the second functional, once it is predicted to gain under 4 meV more in the first or 8 meV in the second, and that gain is counted. One that runs out of steps may have up to 50 meV left. The size correction (after Kumagai and Oba) uses a static permittivity of 11.0. Of two sites it is on the one that is lowest at a charge of +1, by 0.39 eV in PBEsol. Its other charges were started only there, and on another site its levels may differ.", "Aligned by the mean electrostatic potential, HSE06's valence-band top lies 0.31 eV below r²SCAN's, and its conduction-band bottom 0.03 eV below r²SCAN's, whose gap is 1.97 eV with the supercell's settings. Unless it is said below, a deep level stays put while those edges move, so its depth changes by that edge's shift.", "O₂ is taken as no richer than at 1000 K and 1 bar, and all else is at 0 K.", "Only the nearest neighbours are listed, so longer bonds may be left out.", "The remaining notes are on the crystal's structure and ground state.", "The gap in r²SCAN is typically 20 to 30% too narrow, by our tests."], "structure": {"cell": {"a": 12.011}, "sites": [["Mg", "48e", 0.1038, 0.1362, 0.6299], ["P", "8a", 0, 0, 0], ["P", "24d", 0.2737, 0, 0.25]], "relaxed_in": "r²SCAN", "starting_structure": "a measured one from the Crystallography Open Database"}, "values": {"host_band_gap_eV": 2.24, "stable_charges": [1, 0], "transition_levels": [{"charges": "+1/0", "above_valence_band_eV": 1.99, "below_conduction_band_eV": 0.25}], "formation_energy_with_fermi_level_at_valence_band_top_eV": {"+1": 0.55, "0": 2.54, "-1": 4.78}, "formation_energy_with_fermi_level_in_mid_gap_eV": 1.67, "growth_for_these_energies": {"favours_the_defect": "most", "chemical_potentials_from_elements_at_0_K_eV": {"O": -5.95, "P": -2.06}, "in_equilibrium_with": ["elemental Mg", "solid MgO from the Materials Project"]}, "unpaired_electrons": {"+1": 0, "0": 1}, "capture_of_a_carrier": {"charge_before": 0, "captures": "hole", "zero_phonon_line_eV": 1.99, "relaxation_energy_eV": 0.65, "mean_phonon_energy_meV": 35, "huang_rhys_factor": 18.5, "classical_barrier_to_nonradiative_capture_eV": 0.69, "emission_peak_if_radiative_eV": 1.34, "emission_width_at_300_K_eV": 0.46}}, "ground_state": {"method": "r²SCAN", "program": "our DFT code", "energy_above_hull_meV_per_atom": 0, "magnetic_order": "none"}, "notes_on_the_results": {"notes": ["No negative state was found to be stable in the gap (though −1 misses by under 0.01 eV).", "At a charge of +1, it has 4 Mg at 2.09 to 2.20 Å, where P had 6 Mg at 2.53 to 2.63 Å (of which 2 Mg are now 3.36 to 3.40 Å away). At a charge of 0, with one unpaired electron and 45% of the atoms' spin on one O and one Mg, it has 4 Mg at 2.03 to 2.10 Å, where P had 6 Mg at 2.53 to 2.63 Å (of which 2 Mg are now 3.35 to 3.53 Å away), and lies 0.8 Å off the site.", "At a charge of 0 the defect can capture a hole from the valence-band top, which frees 1.99 eV. The atoms then move, by 5.3 amu^½ Å in mass-weighted distance, and give 0.65 eV to phonons, so the emission peaks at 1.34 eV. Of that relaxation, 0.12 eV is the correction for the cell's size, mostly for the ions' polarisation beyond it. The motion and its forces are only those within the cell. By the forces that set off that motion, the phonons' mean energy is 35 meV, and so the Huang–Rhys factor is 18. That makes the band 0.35 eV wide at half its height in the cold, and 0.46 eV at 300 K. The two states' parabolas cross 0.69 eV up, which is the classical barrier to capture without light. Any error in HSE06's gap passes into these energies. Stiff modes rule the phonons' mean energy, so the Huang–Rhys factor is a lower bound. In our tests in GaN, this method's emission peaks were 0.15 to 0.9 eV too low."], "on_the_method": {"known_error": "Twenty donors' levels were 0.15 eV from measured ones on average, but the seven deeper than 0.1 eV were 0.4 off and the worst 1.4; formation energies were 0.5 eV off for Schottky and Frenkel pairs, nearly all in halides, and a like calculation of neutral oxygen vacancies was 0.8 eV off."}}, "run_times": {"this_property": ["Our DFT code, r²SCAN single point (40 atoms, 3×3×3 k-mesh): 14 s on 4 vCPUs (AMD EPYC).", "Our DFT code, HSE06 single point (40 atoms, 3×3×3 k-mesh): 93 s on 32 vCPUs (AMD EPYC).", "Our DFT code, r²SCAN single point with band energies (40 atoms, 3×3×3 k-mesh, bands at 4 k-points): 8 s on 16 vCPUs (AMD EPYC).", "Our DFT code, r²SCAN DFPT Γ-point phonons, permittivity and Born charges with their ground state (40 atoms, 3×3×3 k-mesh, further k-points of its own for the field's response): 2.4 min on 16 vCPUs (AMD EPYC).", "pydefect, finite-size charge corrections, 13 runs: 2 to 4 s each on 4 vCPUs (AMD EPYC), summing to 39 s.", "Its runs, timed or not, include those on the perfect crystal, and any on an element, but not those behind its hull of competing phases."]}}